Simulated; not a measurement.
{"formula": "YAg6Al6", "space_group": "Immm", "property": "optical response and colour of a metal", "method": {"name": "r²SCAN", "program": "dft", "known_error": "In our tests on 21 metals, its reflectance near 633 nm missed the measured one by 4 percentage points in the median, but by 19 to 28 in copper, TiN and AuAl₂, and in an earlier test by 38 in VN."}, "notes": ["The spectrum is that of independent particles, without local fields or spin–orbit coupling. The free electrons' damping isn't calculated, but taken as 0.1 eV. The transitions between bands are smeared by 0.1 eV, and their lifetimes, which would smooth peaks and dips, are left out.", "A reflectance is a flat surface's at normal incidence, and the colour is that of its mirror reflection in daylight. They and ε are means over polarisations. The film is free-standing and has that mean ε, and the sunlight is AM1.5G. The sphere is far smaller than the wavelength, and a value for a range is a mean over photon energy.", "r²SCAN puts the filled d bands of Ag too high, so any transitions from them begin too low, in a true metal by some tenths of an eV.", "The lowest plasmon is taken as the first energy at which ε₁ rises through zero with an ε₂ under 2, or under 5 if that zero is sharp. The strongest peak of energy loss can lie far higher. Over 8 eV ε₁ often grazes zero, so the plasmon can be many eV wide, and another zero could have counted. Its energy hasn't been tested against measurement."], "caution": "The crystal's structure or ground state is in some doubt; see the notes after the results.", "values": {"unscreened_plasma_energy_of_free_electrons_eV": 4.02, "least_unscreened_plasma_energy_over_polarisations_eV": 3.64, "polarisation_of_plasmon_and_onset": "along a", "lowest_plasmon_eV": 12.26, "interband_onset_eV": null, "reflectance_percent": {"450 nm": 62, "550 nm": 65, "633 nm": 65, "650 nm": 64}, "permittivity_at_633_nm": {"ε1": -9.0, "ε2": 29}, "interband_ε2": {"0.5 eV": 89, "0.75 eV": 79, "1 eV": 54, "1.25 eV": 39, "1.5 eV": 33, "2 eV": 28, "3 eV": 14, "5 eV": 4.8}, "plasmonic_quality_−ε1/ε2_at_633_nm": 0.31, "colour_CIELAB": {"L*": 84, "a*": 0, "b*": 2, "C*": 2}, "sunlight_absorbed_by_an_opaque_piece_percent": 33, "daylight_through_a_10_nm_film_percent": 17, "width_of_hyperbolic_range_eV": 0.0, "absorption_of_a_small_sphere_in_water_um2_per_um3": {"400 to 700 nm": 13, "700 to 1350 nm": 3.9}, "mean_interband_ε2_from_800_to_2500_nm": 58}, "structure": {"cell": {"a": 5.36, "b": 9.016, "c": 9.321}, "sites": [["Y", "2a", 0, 0, 0], ["Ag", "4g", 0, 0.3396, 0], ["Ag", "4i", 0, 0, 0.3466], ["Ag", "4j", 0.5, 0, 0.1944], ["Al", "4h", 0, 0.2693, 0.5], ["Al", "8k", 0.25, 0.25, 0.25]], "relaxed_in": "r²SCAN", "starting_structure": "a calculated one from the Alexandria database"}, "ground_state": {"method": "r²SCAN", "program": "dft", "energy_above_hull_meV_per_atom": 8, "magnetic_order": "none"}, "notes_on_the_results": {"notes": ["The free electrons' plasma energy is 4.02 eV (4.4 along a, 3.6 along b and 4.0 along c). The plasmon is given for light polarised along a, where the crystal conducts best. That polarisation's ε₁ first rises through zero at 0.48 eV, but with an ε₂ of 103 that is too damped to count as a plasmon. The lowest zero that is sharp, or has little loss, is the plasmon at 12.26 eV.", "Up to 8 eV, the mean ε₂ of the transitions between bands has a local peak of 100 at 0.6 eV. For light polarised along a, the ε₂ of the transitions between bands is already over 1 at 0.3 eV, the lowest energy that is looked at, so no onset is given. A clear window, in which it stays under 1 just above the plasmon, is looked for only where the plasmon lies under 5 eV.", "At 633 nm, depending on the polarisation, it reflects 68% along a, 59% along b and 68% along c, a contrast of 9 points.", "The absorption of a small sphere of it in water has no strong, clear peak between 0.5 and 5 eV, but rises to 111 μm² per μm³ by 5 eV. The sphere's plasmon needs ε₁ near −3.5 and a small ε₂.", "From 0.34 eV to 0.48 eV, ε₁ is negative for one polarisation and positive for another, and that is the widest of several such stretches. But to count as hyperbolic it has to be larger in size than ε₂ in both, and no such range is 0.05 eV wide. Within that stretch it comes nearest at 0.40 eV, where ε is −24 + 97i along a, 23 + 96i along b and −11 + 96i along c.", "The remaining notes are on the crystal's structure and ground state.", "Learned potentials relaxed some other structures of this formula and put them higher, and DFT didn't calculate them, so one may still be lower."]}, "run_times": {"this_property": ["r²SCAN single point with independent-particle optics (13 atoms, 288 k-points, 144-point k-mesh for the optics, 145 bands, k·p interpolation between the k-points): 1.9 min on 4 vCPUs (AMD EPYC)."]}}